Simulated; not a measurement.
{"formula": "In2O(AsO4)", "space_group": "P-1", "property": "spin–orbit splittings at the band edges", "method": {"name": "r²SCAN with spin–orbit coupling", "program": "dft", "known_error": "In our tests on 11 semiconductors with no atom heavier than tellurium, r²SCAN's split-off energies were typically 5% under the measured ones (in Carrier and Wei, arXiv:cond-mat/0403409), while its gaps are usually too narrow, and its spin splittings have had only one test against measurement (Sakano et al., arXiv:1205.3005)."}, "notes": ["The bands, and so the gap, were made self-consistent with spin–orbit coupling, with no atom moved.", "The crystal has an inversion, which with time reversal keeps every level twofold, so no band's spins are split.", "Coordinates of k are in the reciprocal axes of the conventional cell.", "The remaining notes are on the crystal's structure and ground state.", "The gap of an oxide of Zn, Cd, In or tetravalent Sn in r²SCAN is often half the real one."], "structure": {"cell": {"a": 5.326, "b": 6.494, "c": 6.962, "alpha": 107.34, "beta": 109.08, "gamma": 95.24}, "sites": [["In", "2i", 0.0642, 0.2852, 0.0115], ["In", "2i", 0.3373, 0.8735, 0.7398], ["As", "2i", 0.3359, 0.3201, 0.6011], ["O", "2i", 0.0846, 0.3081, 0.3714], ["O", "2i", 0.1981, 0.1679, 0.7168], ["O", "2i", 0.2557, 0.9842, 0.038], ["O", "2i", 0.3954, 0.7726, 0.4395], ["O", "2i", 0.4597, 0.5787, 0.7874]], "relaxed_in": "r²SCAN", "starting_structure": "a guess, made by putting other elements into another crystal's structure, and relaxing or resizing it with learned potentials"}, "values": {"r²SCAN_gap_without_the_coupling_eV": 2.28, "r²SCAN_gap_with_the_coupling_eV": 2.29, "valence_top_at": "near k = (0.42, −0.5, 0.08)", "conduction_bottom_at": "zone-boundary point k = (0, 0.5, 0)", "valence_spin_splitting_meV": 0, "valence_spin_splitting_coefficient_α_eV_Å": 0, "conduction_spin_splitting_meV": 0, "conduction_spin_splitting_coefficient_α_eV_Å": 0}, "ground_state": {"method": "r²SCAN", "program": "dft", "energy_above_hull_meV_per_atom": 62, "magnetic_order": "none"}, "notes_on_the_results": {"notes": ["Without the coupling, neither edge is a threefold level that lies clear of the other bands, so no split-off energy is given."]}, "run_times": {"this_property": ["r²SCAN+SOC single point with band energies (16 atoms, 48 k-points, with a search for the band edges over many further k-points): 23 s on 16 vCPUs (AMD EPYC)."]}}